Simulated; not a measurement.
{"formula": "PtF4", "space_group": "P2/c", "property": "relaxed structure and formation energy", "method": {"name": "r²SCAN+rVV10", "program": "our DFT code", "known_error": "On crystals of molecules or chains in our tests, it missed measured formation enthalpies by 0.07 eV per atom and volumes by 3% on average; but in 131 F-rich crystals, r²SCAN+rVV10, mostly without a U, made every volume smaller than the measured one, by 6% on average. Its competing phases and elements may have used any of our builds. Put on one zero, their energies agreed within 0.13 meV per atom in nine of ten, but about one magnetic run in fifty ended in another state."}, "notes": ["The values with spin–orbit coupling rest on a further run, with no atom moved. All the others leave it out. In our tests on six compounds, our DFT code and VASP differed by 0.01 eV per atom on average in the coupling's effect on the formation energy.", "The hull is built from a list of measured and predicted phases of these elements, in the same method. Most of those were relaxed by a learned potential and then loosely by DFT, which in a few left the potential's cell as it was.", "In our tests the cohesive energies of 22 transition metals missed by 0.4 eV per atom on average, and a compound carries its elements' errors in proportion.", "A label such as F1 counts that element's sites, in the structure's order.", "The formation energy is relative to fcc Pt and F₂ molecules.", "In our tests on compounds of Rh, Ir, Pd, Pt or Au with oxygen or a halogen, the gap in r²SCAN+rVV10 was typically 30 to 50% narrower than HSE06's, which may itself be too wide."], "values": {"formation_energy_eV_per_atom": -1.388, "energy_above_hull_meV_per_atom": 70, "cohesive_energy_eV_per_atom": 3.32, "band_gap_eV": 1.89, "gap_is_direct": false, "least_direct_gap_eV": 2.04, "density_g_per_cm3": 6.76, "volume_Å3_per_atom": 13.32, "magnetic_order": "none", "formation_energy_with_spin_orbit_eV_per_atom": -1.417, "band_gap_with_spin_orbit_eV": 1.92, "least_direct_gap_with_spin_orbit_eV": 2.06, "dimensions_of_bonding": 1, "is_polar": false, "nearest_neighbours_Å": {"Pt–F": 1.87}, "neighbours": {"Pt": "6 F (2 at 1.87, 2 at 1.97 and 2 at 2.05 Å) [PtF₆ octahedron, angles 80 to 98°]", "F1": "2 Pt at 1.97 and 2.05 Å (100° apart)", "F2": "1 Pt at 1.87 Å"}, "shortest_distances_of_other_pairs_Å": {"Pt–Pt": 3.09}, "lowest_mixture_of_other_formulas": [{"formula": "PtF5", "space_group": "P2_1/c", "share_of_atoms": 0.6, "formation_energy_eV_per_atom": -1.332, "structure_is_from": "the Materials Project"}, {"formula": "PtF3", "space_group": "R-3c", "share_of_atoms": 0.4, "formation_energy_eV_per_atom": -1.301, "structure_is_by_analogy": true}], "energy_above_that_mixture_meV_per_atom": -68}, "measured": ["Measured on PtF4 (Fdd2): density 7.08 g/cm³.", "Measured on PtF4 (Fdd2): formation enthalpy -681.2 kJ/mol (at 298 K, by solution calorimetry).", "Measured on PtF4 (Fdd2): formation enthalpy -681.2 kJ/mol, or -1.412 eV per atom (at 298 K, by solution calorimetry).", "Measured on PtF4 (Fdd2): volume 12.71 Å³/atom (293 K, diffraction)."], "structure": {"cell": {"a": 4.831, "b": 5.434, "c": 5.453, "beta": 111.54}, "sites": [["Pt", "2e", 0, 0.1338, 0.25], ["F", "4g", 0.2374, 0.1225, 0.0232], ["F", "4g", 0.2411, 0.3633, 0.491]], "relaxed_in": "r²SCAN+rVV10", "before_relaxation": {"source": "a calculated one from the Open Quantum Materials Database", "space_group": "P2/c", "cell": {"a": 4.594, "b": 5.246, "c": 5.228, "beta": 110.22}, "sites": [["Pt", "2e", 0, 0.1476, 0.25], ["F", "4g", 0.2546, 0.1275, 0.012], ["F", "4g", 0.26, 0.384, 0.5006]]}}, "notes_on_the_results": {"notes": ["DFT reaches this structure both by itself and after a learned potential has taken the relaxation's first steps. No distortion of lower symmetry was looked for, except any that an order of spins or orbitals brings, so the crystal may be unstable against one.", "Through its 6 F, Pt shares edges with 2 Pt.", "The strongest bonds, judged by their lengths, form chains, and the shortest contact between those is F–F at 2.79 Å.", "The crystal lies 70 meV per atom above another structure of this formula, a measured one (COD 4030430) in space group Fdd2. That structure has a formation energy of −1.458 eV per atom and 12.3 Å³ per atom, and is listed with 10 atoms in its primitive cell. On its own mesh of k-points, that structure's gap is 1.9 eV in r²SCAN+rVV10.", "No moments survive from a start with parallel spins.", "The band gap is indirect, from the zone-boundary point k = (0.5, 0.5, 0) to a point near k = (0.3, 0, −0.12). The least direct gap lies at the zone-boundary point k = (0.5, 0.5, 0). Here k is in the reciprocal axes of the conventional cell."]}, "run_times": {"relaxation_and_ground_state": ["The learned potential PET-MAD, first guess at the structure, which DFT may not use (10 atoms): 12 s on 4 vCPUs (Intel Xeon).", "Our DFT code, r²SCAN+rVV10 single point, 3 runs (10 atoms): from 5 s (72 k-points, spin-polarised) to 9 s (48 k-points) on 4 vCPUs, summing to 22 s.", "Our DFT code, r²SCAN+rVV10 relaxation, 2 runs (10 atoms): 10 s (72 k-points, 10 steps) and 19 s (280 k-points, 2 steps) on 16 vCPUs.", "Our DFT code, r²SCAN+rVV10 relaxation, 2 runs (10 atoms, 48 k-points): 14 s (4 steps) and 18 s (8 steps) on 4 vCPUs (Intel Xeon).", "Our DFT code, r²SCAN+rVV10 single point with band energies (10 atoms, 72 k-points, bands at 163 k-points): 7 s on 16 vCPUs (AMD EPYC).", "Our DFT code, r²SCAN+rVV10 single point with band energies, 2 runs (10 atoms, 72 k-points): 9 s (bands at 11 k-points) and 12 s (bands at 48 k-points) on 4 vCPUs (Intel Xeon).", "Our DFT code, r²SCAN+rVV10+SOC single point with band energies (10 atoms, 48 k-points, bands at 14 k-points): 8 s on 16 vCPUs (AMD EPYC).", "Together these used 18 vCPU-minutes."]}}